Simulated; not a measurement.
{"material": "amorphous SiO₂/largely crystalline HfO₂ with an oxide layer of 75% Ag and 25% B", "family": "dipole layers between amorphous silica and largely crystalline hafnia", "design": {"dopant": "B", "codopant": "Ag", "share": 75}, "added_cations_1e14_per_cm2": {"Ag": 5.44, "B": 1.81}, "method": "Learned potentials made this structure. NEP89 quenched the two films, and PET-MAD relaxed them, and then, with every mass set to 25 u, melted the middle of the stack at 5000 K, held it at 3200 K for 4.5 ps, cooled it to 1400 K in 9 ps and then to 100 K, and relaxed it. r²SCAN at 500 eV (PAW, Γ point, dipole correction) then relaxed it for up to 12 steps, towards 0.12 eV/Å. Atoms tagged 0 stayed where the potentials put them, and those tagged 2 moved as one body. The undoped stacks' and crystalline oxides' values were calculated beforehand in the DFT code, with the same PAW files. A threshold shift is the vacuum step of a blank, which is the same stack with a layer of HfO₂, less this stack's.", "check_against_measurements": "This method missed its check: for six elements, differences between mean shifts were 0.32 V off, where 0.25 was allowed and predicting no change gives 0.44. That supports a large change's direction, and not its size. The other quantities are unchecked. No measured shift was compared for Ag. No measured shift was compared for B.", "limits": "There is no silicon channel, gate metal or fixed charge, and the layer was put at the interface by hand. The potentials have no explicit long-range electrostatics. PET-MAD's energies favour large dipoles more than r²SCAN's do, so it probably exaggerates differences between layers. The slab's free faces can set its gap. The melt's height is fixed by an assumed volume for each oxide, which the added thickness mostly repeats.", "note": "This is one small glass. Its step scatters from glass to glass by 0.6 to 1.2 V, depending on the layer, so only the mean of many is a prediction. A state's shares are as the DFT code divides it among the atoms, and another division would give other shares.", "zero_of_the_shifts": "The blank only adds HfO₂ to HfO₂, which should shift nothing, yet its vacuum step lies 0.26 ± 0.05 V from that of the stack with no layer, for an unknown cause. So the zero of these shifts is unsure by about that much, and those from the blank were mostly more negative than the measured ones.", "threshold_shift_of_all_cells_V": {"mean": -0.777, "standard_error": 0.094, "cells": 124, "mean_from_the_stack_with_no_layer": -0.51}, "r2SCAN": {"vacuum_step_hafnia_less_silica_eV": 0.293, "slab_gap_eV": 0.998, "highest_filled_state_shares": {"O": 0.38, "Si": 0.0, "Hf": 0.03, "Ag": 0.58, "B": 0.0}, "lowest_empty_state_shares": {"O": 0.3, "Si": 0.03, "Hf": 0.01, "Ag": 0.66, "B": 0.0}, "threshold_shift_V": -1.818, "largest_force_left_eV_per_angstrom": 0.1, "dopants": {"Ag": {"effective_coordination_number": 2.87, "oxygen_bond_angstrom": 2.281, "share_of_its_oxygens_on_Si": 0.37, "share_of_its_oxygens_on_Hf": 0.68}, "B": {"effective_coordination_number": 2.98, "oxygen_bond_angstrom": 1.377, "share_of_its_oxygens_on_Si": 0.0, "share_of_its_oxygens_on_Hf": 1.0}}, "Si_O_Si_bridges": 46, "oxygens_on_one_Si": 4, "O_O_bonds": 0}, "structure_from_the_learned_potentials": {"cell_angstrom": [10.5, 10.5, 29.0], "elements": "O Si Si O O O Si O O O O Si O Si Si O Si Si O O O Si Si O O O O O O O O O Si O O O Si Si O O O Si O O O O Si O Si O Si O O O O Si O O Si Si O O Si Si O O Si O Si O O O Hf O O Hf O O Hf O O O Hf Hf Hf O O Hf O O Hf O O Hf O O O Hf O O O O O O Hf Hf O O O O O O O O O O O Hf Hf O O O O O O Hf Hf O O Hf O O Hf Hf Hf O O O O Hf O Hf Hf Hf Ag Ag B Ag O O Ag Ag Ag O O O B O", "tags": "11011110011110101111101110110111100101000000001100000110011111001001000012212211222112212211122211111112211121121222122111212212221122222111122111111111111111", "positions_angstrom": [[1.424, 2.451, 9.837], [1.601, 7.963, 9.596], [0.545, 3.571, 9.04], [0.341, 2.629, 12.324], [0.09, 4.64, 10.134], [8.148, 3.248, 12.363], [4.589, 2.424, 11.707], [4.433, 6.752, 5.454], [5.133, 9.379, 5.95], [8.577, 9.699, 10.869], [4.839, 5.465, 9.718], [8.047, 5.567, 11.048], [9.038, 8.839, 13.48], [8.955, 9.348, 7.09], [5.28, 10.116, 12.185], [5.259, 4.156, 5.51], [0.305, 5.898, 11.167], [8.282, 9.836, 12.486], [1.5, 9.064, 13.342], [4.959, 2.045, 10.157], [6.962, 5.663, 12.272], [8.358, 6.497, 8.344], [2.398, 9.593, 12.135], [5.44, 3.673, 12.24], [2.011, 0.644, 11.834], [4.256, 7.725, 7.891], [8.432, 6.692, 9.949], [9.401, 5.688, 11.972], [6.817, 6.023, 8.267], [4.993, 1.155, 12.62], [6.682, 9.614, 12.812], [8.827, 0.827, 12.908], [5.776, 0.753, 9.563], [9.848, 2.943, 8.066], [9.446, 10.3, 8.304], [3.952, 9.3, 12.594], [4.066, 5.213, 5.888], [1.652, 2.155, 11.428], [5.896, 3.523, 7.92], [5.955, 1.586, 5.994], [10.474, 4.151, 5.777], [6.244, 3.152, 6.374], [1.408, 8.662, 8.127], [2.59, 8.597, 5.886], [10.284, 9.016, 6.165], [8.441, 7.936, 7.664], [6.85, 4.114, 12.978], [9.508, 1.585, 10.512], [6.064, 0.06, 6.608], [7.864, 3.404, 6.187], [1.165, 8.214, 6.594], [2.559, 4.74, 5.44], [1.379, 4.453, 7.943], [7.346, 1.066, 9.452], [0.113, 0.556, 15.582], [1.242, 4.994, 6.392], [0.971, 6.608, 6.423], [2.562, 6.642, 9.513], [9.287, 2.127, 12.053], [8.772, 0.36, 9.715], [5.452, 10.037, 10.578], [7.291, 4.39, 10.114], [9.262, 3.897, 6.852], [3.867, 6.323, 8.68], [2.253, 8.968, 10.651], [5.434, 0.229, 8.108], [4.122, 8.143, 6.293], [0.318, 7.289, 10.293], [6.134, 4.733, 8.981], [9.126, 5.378, 7.494], [7.634, 10.082, 6.451], [3.843, 5.244, 7.487], [3.735, 2.178, 17.845], [5.549, 7.644, 21.743], [5.548, 10.367, 21.55], [3.531, 7.428, 18.246], [9.049, 7.643, 21.742], [7.301, 5.157, 23.505], [0.068, 9.331, 14.705], [7.36, 1.117, 19.854], [9.051, 10.367, 21.55], [0.298, 2.717, 23.555], [9.049, 3.864, 23.132], [7.522, 2.28, 18.029], [8.95, 4.946, 19.405], [3.798, 5.158, 23.505], [9.047, 2.393, 21.742], [0.3, 7.18, 17.865], [3.798, 7.966, 23.557], [7.298, 2.716, 23.56], [8.996, 10.213, 19.459], [0.338, 0.568, 19.844], [9.5, 3.216, 18.636], [9.05, 9.114, 23.133], [0.3, 7.966, 23.556], [0.3, 10.408, 23.507], [7.362, 6.335, 19.896], [10.238, 2.105, 16.815], [1.54, 5.833, 12.179], [6.71, 4.248, 14.51], [7.046, 3.972, 18.972], [3.982, 9.076, 19.409], [9.288, 8.566, 18.343], [0.298, 5.158, 23.505], [2.05, 3.864, 23.131], [7.36, 7.654, 18.227], [3.784, 6.349, 19.944], [5.642, 1.428, 17.834], [7.299, 10.406, 23.507], [3.846, 1.109, 19.88], [1.569, 2.936, 17.679], [9.051, 5.117, 21.547], [0.075, 6.187, 19.735], [2.05, 10.366, 21.55], [5.55, 5.118, 21.549], [5.55, 2.393, 21.744], [7.2, 9.069, 19.699], [5.55, 3.864, 23.132], [7.298, 6.529, 22.031], [2.09, 6.273, 17.42], [8.451, 2.751, 16.294], [4.254, 8.138, 16.334], [2.05, 2.392, 21.742], [5.949, 9.24, 17.6], [3.799, 2.717, 23.558], [3.799, 1.277, 22.033], [5.418, 5.134, 19.471], [7.3, 7.965, 23.559], [2.048, 5.117, 21.548], [2.049, 9.113, 23.132], [0.258, 7.86, 15.919], [1.625, 8.477, 18.659], [0.298, 6.528, 22.03], [5.55, 9.114, 23.133], [0.298, 1.278, 22.032], [2.049, 7.644, 21.74], [3.799, 10.408, 23.508], [2.59, 0.557, 17.661], [3.3, 3.23, 16.128], [2.208, 10.26, 19.388], [5.504, 6.571, 18.087], [7.298, 1.278, 22.033], [3.798, 6.529, 22.031], [5.574, 10.338, 19.35], [1.738, 4.371, 19.442], [3.733, 5.506, 12.045], [1.988, 3.355, 16.4], [7.158, 6.987, 14.155], [3.04, 2.933, 11.83], [8.933, 0.777, 17.796], [8.023, 5.025, 15.991], [1.24, 4.69, 13.897], [2.564, 6.901, 15.139], [6.729, 7.824, 16.07], [0.896, 3.552, 15.587], [8.869, 6.113, 17.684], [5.575, 8.419, 16.526], [4.135, 3.78, 18.937]]}, "structure_after_r2SCAN": {"cell_angstrom": [10.5, 10.5, 29.0], "elements": "O Si Si O O O Si O O O O Si O Si Si O Si Si O O O Si Si O O O O O O O O O Si O O O Si Si O O O Si O O O O Si O Si O Si O O O O Si O O Si Si O O Si Si O O Si O Si O O O Hf O O Hf O O Hf O O O Hf Hf Hf O O Hf O O Hf O O Hf O O O Hf O O O O O O Hf Hf O O O O O O O O O O O Hf Hf O O O O O O Hf Hf O O Hf O O Hf Hf Hf O O O O Hf O Hf Hf Hf Ag Ag B Ag O O Ag Ag Ag O O O B O", "tags": "11011110011110101111101110110111100101000000001100000110011111001001000012212211222112212211122211111112211121121222122111212212221122222111122111111111111111", "positions_angstrom": [[1.44, 2.466, 9.834], [1.629, 7.947, 9.584], [0.545, 3.571, 9.04], [0.371, 2.58, 12.313], [0.069, 4.659, 10.11], [8.184, 3.224, 12.285], [4.608, 2.391, 11.701], [4.433, 6.752, 5.454], [5.133, 9.379, 5.95], [8.607, 9.671, 10.864], [4.843, 5.47, 9.713], [8.095, 5.506, 11.021], [9.127, 8.769, 13.428], [8.955, 9.348, 7.09], [5.349, 10.095, 12.195], [5.259, 4.156, 5.51], [0.338, 5.889, 11.174], [8.341, 9.797, 12.492], [1.54, 8.868, 13.122], [4.954, 2.006, 10.147], [6.991, 5.588, 12.225], [8.358, 6.497, 8.344], [2.477, 9.544, 12.04], [5.452, 3.662, 12.192], [2.026, 0.584, 11.763], [4.256, 7.725, 7.891], [8.465, 6.663, 9.945], [9.429, 5.675, 11.974], [6.817, 6.023, 8.267], [5.067, 1.141, 12.61], [6.744, 9.585, 12.822], [8.841, 0.802, 12.892], [5.791, 0.726, 9.57], [9.848, 2.943, 8.066], [9.446, 10.3, 8.304], [4.006, 9.298, 12.582], [4.066, 5.213, 5.888], [1.675, 2.11, 11.416], [5.896, 3.523, 7.92], [5.955, 1.586, 5.994], [10.474, 4.151, 5.777], [6.244, 3.152, 6.374], [1.408, 8.662, 8.127], [2.59, 8.597, 5.886], [10.284, 9.016, 6.165], [8.441, 7.936, 7.664], [6.875, 4.046, 12.939], [9.539, 1.556, 10.495], [6.064, 0.06, 6.608], [7.864, 3.404, 6.187], [1.165, 8.214, 6.594], [2.559, 4.74, 5.44], [1.379, 4.453, 7.943], [7.359, 1.047, 9.452], [0.449, 0.211, 15.442], [1.242, 4.994, 6.392], [0.971, 6.608, 6.423], [2.521, 6.59, 9.452], [9.319, 2.087, 12.038], [8.783, 0.338, 9.722], [5.51, 10.006, 10.584], [7.322, 4.359, 10.065], [9.262, 3.897, 6.852], [3.867, 6.323, 8.68], [2.419, 8.949, 10.538], [5.434, 0.229, 8.108], [4.122, 8.143, 6.293], [0.362, 7.321, 10.358], [6.134, 4.733, 8.981], [9.126, 5.378, 7.494], [7.634, 10.082, 6.451], [3.843, 5.244, 7.487], [4.108, 1.764, 17.599], [5.92, 7.213, 21.553], [5.919, 9.936, 21.36], [3.911, 7.033, 18.086], [9.42, 7.212, 21.552], [7.672, 4.726, 23.314], [0.262, 9.004, 14.61], [7.713, 0.714, 19.657], [9.422, 9.936, 21.36], [0.669, 2.286, 23.364], [9.42, 3.434, 22.941], [7.847, 1.88, 17.839], [9.33, 4.544, 19.227], [4.169, 4.727, 23.315], [9.418, 1.962, 21.552], [0.678, 6.783, 17.685], [4.169, 7.535, 23.366], [7.669, 2.285, 23.37], [9.359, 9.827, 19.264], [0.704, 0.159, 19.641], [9.884, 2.816, 18.449], [9.421, 8.683, 22.943], [0.67, 7.535, 23.366], [0.67, 9.977, 23.317], [7.736, 5.924, 19.709], [10.564, 1.775, 16.67], [1.586, 5.746, 12.146], [6.754, 4.099, 14.474], [7.436, 3.567, 18.797], [4.338, 8.662, 19.268], [9.666, 8.184, 18.151], [0.669, 4.727, 23.315], [2.42, 3.433, 22.941], [7.741, 7.259, 18.074], [4.154, 5.918, 19.743], [6.007, 1.011, 17.607], [7.67, 9.976, 23.317], [4.213, 0.708, 19.674], [1.95, 2.531, 17.472], [9.421, 4.686, 21.357], [0.452, 5.784, 19.538], [2.42, 9.935, 21.36], [5.92, 4.687, 21.358], [5.92, 1.962, 21.554], [7.575, 8.668, 19.525], [5.92, 3.433, 22.941], [7.669, 6.098, 21.841], [2.467, 5.884, 17.229], [8.772, 2.41, 16.112], [4.638, 7.723, 16.132], [2.42, 1.961, 21.552], [6.261, 8.84, 17.464], [4.17, 2.286, 23.367], [4.169, 0.846, 21.843], [5.799, 4.72, 19.274], [7.67, 7.534, 23.368], [2.419, 4.686, 21.358], [2.42, 8.682, 22.942], [0.603, 7.47, 15.718], [2.005, 8.079, 18.464], [0.669, 6.097, 21.84], [5.921, 8.683, 22.943], [0.668, 0.847, 21.842], [2.419, 7.213, 21.55], [4.17, 9.977, 23.318], [2.979, 0.13, 17.454], [3.642, 2.805, 15.873], [2.577, 9.861, 19.194], [5.886, 6.162, 17.899], [7.669, 0.847, 21.843], [4.169, 6.098, 21.84], [5.929, 9.936, 19.18], [2.163, 3.935, 19.259], [3.78, 5.458, 12.351], [2.343, 2.961, 16.189], [7.59, 6.829, 14.013], [3.06, 2.879, 11.834], [9.271, 0.401, 17.599], [8.319, 4.703, 15.797], [1.357, 4.569, 13.874], [3.001, 6.52, 15.018], [7.142, 7.49, 15.951], [1.225, 3.212, 15.417], [9.249, 5.719, 17.51], [5.945, 8.03, 16.377], [4.549, 3.363, 18.681]]}, "run_times": ["melt and quench of 2 cells with the learned potential PET-MAD, 64 runs (158 atoms): 3,214 to 6,331 s each on 4 vCPUs (AMD EPYC, Intel Xeon).", "r²SCAN relaxation, 126 runs (158 atoms): 135 to 856 s each on 16 vCPUs (AMD EPYC, Intel Xeon).", "HSE06 single point, 4 runs (158 atoms): 378 to 540 s each on 16 vCPUs (AMD EPYC)."]}